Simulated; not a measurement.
{"series": "Wet etching by H₂O₂, as an oxidant, with 4 further water molecules: M(OH)₂(H₂O)–PH₂", "what_changes": "the element M", "about": "These values are gathered from the members' own records, and the series may have further members that aren't given here. A pair of members is compared in the methods that have both. The methods disagree on it if two put it in opposite orders, each by more than any stated margin, and it's otherwise too close to tell if one is within that margin. Signs are counted likewise. A percentage is null where the mean size is within the margin. Agreement between methods doesn't show that they're right.", "quantities": [{"quantity": "the free-energy barrier at 25 °C, in kJ/mol, as the largest rise from the separate reactants, their complex or an intermediate", "methods_and_checks": ["Each cluster is a free molecule, whose name gives the bond that breaks after a dash, or as atoms 1 and 2 of its SMILES, and one step's rate isn't a film's etch rate. The functionals' values are def2-TZVPD single points by PySCF 2.15.1, in SMD water unless another continuum is named, on B3LYP-D4's structures, which a learned potential proposed, and with B3LYP-D4's vibrations. Any CCSD(T) is Psi4 1.11's DLPNO, with MP2's correction to the basis limit and ωB97M-V's solvation. The separate reactants are the cluster alone, and the etchant with its waters, each at 1 mol/L but for water, which is pure. Every method's barrier is along the path whose top is the lowest found by ωB97M-V, though it may start from a minimum beside that path, and every method's highest free energy is on that same path, which needn't be the lowest by the other methods. These calculations missed their check against measurements. ωB97M-V's barriers are 13 kJ/mol (17%) off on average for molecules in water, and order 49 of 53 clearly different pairs rightly, but its differences are about as far off as the measured ones are large. Against films' etch rates it's 27 kJ/mol (30%) off for Si, Ge and their compounds, and 44 (54%) too low for metals' oxides. It orders only 24 of 35 clear pairs of films rightly, and wrongly makes nitride faster than silica in dilute HF, and Ge slower than Si in H₂O₂.", "A metal starts with at most four neighbours here, fewer than it has in many solids, and so may react far more easily than its film. Its levels include its uptake of water, which is taken to be fast, so they aren't like for like with a nonmetal's. It can take up only the case's own few waters, which it shares with any second metal, so it may still have too few.", "In our oxidations by peroxides, ωB97M-V is on average 14 kJ/mol (about 12% of the barrier) above CCSD(T) at 100 highest saddles whose O–O is over 1.7 Å, by up to 49, but on average level with it at 292 shorter ones. So a barrier with a long O–O is probably too high, and its choice between two mechanisms with unlike O–O lengths is unreliable.", "The products' complex is the lowest oxidised form that was found, which may lie further steps beyond the last saddle."], "members": [{"member": "Ga(OH)₂(H₂O)–PH₂", "note": "Oxidation in several steps.", "ωB97M-V": 101.2, "PBE0-D3(BJ)": 96.4, "r²SCAN-D4": 59.3, "LC-ωPBE-D3(BJ)": 119.5, "ωB97M-V in C-PCM": 109.7}, {"member": "In(OH)₂(H₂O)–PH₂", "note": "Oxidation in several steps. Its record lists a doubt.", "ωB97M-V": 117.6, "PBE0-D3(BJ)": 97.3, "r²SCAN-D4": 68.2, "LC-ωPBE-D3(BJ)": 135.7, "ωB97M-V in C-PCM": 121.8}], "agreement": {"margin": 4.0, "all methods": {"on_each_member's_sign": {"agree": 2, "disagree": 0}, "on_each_pair's_order": {"agree": 0, "disagree": 0, "too_close_to_tell": 1}}, "PBE0-D3(BJ) against ωB97M-V": {"on_each_member's_sign": {"agree": 2, "disagree": 0}, "on_each_pair's_order": {"agree": 0, "disagree": 0, "too_close_to_tell": 1}, "mean_difference": -12.5, "mean_absolute_difference_as_percent_of_the_mean_size": 11.5, "mean_absolute_difference_in_changes_between_members_as_percent_of_their_mean_size": 94.5}, "r²SCAN-D4 against ωB97M-V": {"on_each_member's_sign": {"agree": 2, "disagree": 0}, "on_each_pair's_order": {"agree": 1, "disagree": 0}, "mean_difference": -45.6, "mean_absolute_difference_as_percent_of_the_mean_size": 41.7, "mean_absolute_difference_in_changes_between_members_as_percent_of_their_mean_size": 45.7}, "LC-ωPBE-D3(BJ) against ωB97M-V": {"on_each_member's_sign": {"agree": 2, "disagree": 0}, "on_each_pair's_order": {"agree": 1, "disagree": 0}, "mean_difference": 18.2, "mean_absolute_difference_as_percent_of_the_mean_size": 16.6, "mean_absolute_difference_in_changes_between_members_as_percent_of_their_mean_size": 1.2}, "ωB97M-V in C-PCM against ωB97M-V": {"on_each_member's_sign": {"agree": 2, "disagree": 0}, "on_each_pair's_order": {"agree": 1, "disagree": 0}, "mean_difference": 6.35, "mean_absolute_difference_as_percent_of_the_mean_size": 5.8, "mean_absolute_difference_in_changes_between_members_as_percent_of_their_mean_size": 26.2}}}, {"quantity": "the path's highest free energy above the separate reactants at 25 °C, in kJ/mol", "methods_and_checks": ["Each cluster is a free molecule, whose name gives the bond that breaks after a dash, or as atoms 1 and 2 of its SMILES, and one step's rate isn't a film's etch rate. The functionals' values are def2-TZVPD single points by PySCF 2.15.1, in SMD water unless another continuum is named, on B3LYP-D4's structures, which a learned potential proposed, and with B3LYP-D4's vibrations. Any CCSD(T) is Psi4 1.11's DLPNO, with MP2's correction to the basis limit and ωB97M-V's solvation. The separate reactants are the cluster alone, and the etchant with its waters, each at 1 mol/L but for water, which is pure. Every method's barrier is along the path whose top is the lowest found by ωB97M-V, though it may start from a minimum beside that path, and every method's highest free energy is on that same path, which needn't be the lowest by the other methods. These calculations missed their check against measurements. ωB97M-V's barriers are 13 kJ/mol (17%) off on average for molecules in water, and order 49 of 53 clearly different pairs rightly, but its differences are about as far off as the measured ones are large. Against films' etch rates it's 27 kJ/mol (30%) off for Si, Ge and their compounds, and 44 (54%) too low for metals' oxides. It orders only 24 of 35 clear pairs of films rightly, and wrongly makes nitride faster than silica in dilute HF, and Ge slower than Si in H₂O₂.", "A metal starts with at most four neighbours here, fewer than it has in many solids, and so may react far more easily than its film. Its levels include its uptake of water, which is taken to be fast, so they aren't like for like with a nonmetal's. It can take up only the case's own few waters, which it shares with any second metal, so it may still have too few.", "In our oxidations by peroxides, ωB97M-V is on average 14 kJ/mol (about 12% of the barrier) above CCSD(T) at 100 highest saddles whose O–O is over 1.7 Å, by up to 49, but on average level with it at 292 shorter ones. So a barrier with a long O–O is probably too high, and its choice between two mechanisms with unlike O–O lengths is unreliable.", "The products' complex is the lowest oxidised form that was found, which may lie further steps beyond the last saddle."], "members": [{"member": "Ga(OH)₂(H₂O)–PH₂", "ωB97M-V": 95.1, "PBE0-D3(BJ)": 79.0, "r²SCAN-D4": 39.4, "LC-ωPBE-D3(BJ)": 111.4, "ωB97M-V in C-PCM": 92.9}, {"member": "In(OH)₂(H₂O)–PH₂", "ωB97M-V": 102.3, "PBE0-D3(BJ)": 78.5, "r²SCAN-D4": 40.3, "LC-ωPBE-D3(BJ)": 118.8, "ωB97M-V in C-PCM": 90.5}], "agreement": {"margin": 4.0, "all methods": {"on_each_member's_sign": {"agree": 2, "disagree": 0}, "on_each_pair's_order": {"agree": 0, "disagree": 0, "too_close_to_tell": 1}}, "PBE0-D3(BJ) against ωB97M-V": {"on_each_member's_sign": {"agree": 2, "disagree": 0}, "on_each_pair's_order": {"agree": 0, "disagree": 0, "too_close_to_tell": 1}, "mean_difference": -19.9, "mean_absolute_difference_as_percent_of_the_mean_size": 20.2, "mean_absolute_difference_in_changes_between_members_as_percent_of_their_mean_size": 106.9}, "r²SCAN-D4 against ωB97M-V": {"on_each_member's_sign": {"agree": 2, "disagree": 0}, "on_each_pair's_order": {"agree": 0, "disagree": 0, "too_close_to_tell": 1}, "mean_difference": -58.8, "mean_absolute_difference_as_percent_of_the_mean_size": 59.6, "mean_absolute_difference_in_changes_between_members_as_percent_of_their_mean_size": 87.5}, "LC-ωPBE-D3(BJ) against ωB97M-V": {"on_each_member's_sign": {"agree": 2, "disagree": 0}, "on_each_pair's_order": {"agree": 1, "disagree": 0}, "mean_difference": 16.4, "mean_absolute_difference_as_percent_of_the_mean_size": 16.6, "mean_absolute_difference_in_changes_between_members_as_percent_of_their_mean_size": 2.8}, "ωB97M-V in C-PCM against ωB97M-V": {"on_each_member's_sign": {"agree": 2, "disagree": 0}, "on_each_pair's_order": {"agree": 0, "disagree": 0, "too_close_to_tell": 1}, "mean_difference": -7.0, "mean_absolute_difference_as_percent_of_the_mean_size": 7.1, "mean_absolute_difference_in_changes_between_members_as_percent_of_their_mean_size": 133.3}}}, {"quantity": "the free energy of the whole reaction with the neutral reagent, between separate molecules with no explicit water at 25 °C, in kJ/mol", "methods_and_checks": ["Each cluster is a free molecule, whose name gives the bond that breaks after a dash, or as atoms 1 and 2 of its SMILES, and one step's rate isn't a film's etch rate. The functionals' values are def2-TZVPD single points by PySCF 2.15.1, in SMD water unless another continuum is named, on B3LYP-D4's structures, which a learned potential proposed, and with B3LYP-D4's vibrations. Any CCSD(T) is Psi4 1.11's DLPNO, with MP2's correction to the basis limit and ωB97M-V's solvation. The separate reactants are the cluster alone, and the etchant with its waters, each at 1 mol/L but for water, which is pure.", "Against eight measured equilibria, ωB97M-V's net reactions are 28 kJ/mol (109%) too favourable for the four in which HF replaces a borate's OH, and 6 (47%) off on average for the rest."], "members": [{"member": "Ga(OH)₂(H₂O)–PH₂", "ωB97M-V": -337.3, "PBE0-D3(BJ)": -322.6, "r²SCAN-D4": -328.5, "LC-ωPBE-D3(BJ)": -336.5, "CCSD(T)": -344.1, "ωB97M-V in C-PCM": -336.1}, {"member": "In(OH)₂(H₂O)–PH₂", "ωB97M-V": -296.6, "PBE0-D3(BJ)": -282.3, "r²SCAN-D4": -287.9, "LC-ωPBE-D3(BJ)": -300.1, "CCSD(T)": -305.8, "ωB97M-V in C-PCM": -290.0}], "agreement": {"margin": 4.0, "all methods": {"on_each_member's_sign": {"agree": 2, "disagree": 0}, "on_each_pair's_order": {"agree": 1, "disagree": 0}}, "PBE0-D3(BJ) against ωB97M-V": {"on_each_member's_sign": {"agree": 2, "disagree": 0}, "on_each_pair's_order": {"agree": 1, "disagree": 0}, "mean_difference": 14.5, "mean_absolute_difference_as_percent_of_the_mean_size": 4.6, "mean_absolute_difference_in_changes_between_members_as_percent_of_their_mean_size": 1.0}, "r²SCAN-D4 against ωB97M-V": {"on_each_member's_sign": {"agree": 2, "disagree": 0}, "on_each_pair's_order": {"agree": 1, "disagree": 0}, "mean_difference": 8.75, "mean_absolute_difference_as_percent_of_the_mean_size": 2.8, "mean_absolute_difference_in_changes_between_members_as_percent_of_their_mean_size": 0.2}, "LC-ωPBE-D3(BJ) against ωB97M-V": {"on_each_member's_sign": {"agree": 2, "disagree": 0}, "on_each_pair's_order": {"agree": 1, "disagree": 0}, "mean_difference": -1.35, "mean_absolute_difference_as_percent_of_the_mean_size": 0.7, "mean_absolute_difference_in_changes_between_members_as_percent_of_their_mean_size": 10.6}, "CCSD(T) against ωB97M-V": {"on_each_member's_sign": {"agree": 2, "disagree": 0}, "on_each_pair's_order": {"agree": 1, "disagree": 0}, "mean_difference": -8.0, "mean_absolute_difference_as_percent_of_the_mean_size": 2.5, "mean_absolute_difference_in_changes_between_members_as_percent_of_their_mean_size": 5.9}, "ωB97M-V in C-PCM against ωB97M-V": {"on_each_member's_sign": {"agree": 2, "disagree": 0}, "on_each_pair's_order": {"agree": 1, "disagree": 0}, "mean_difference": 3.9, "mean_absolute_difference_as_percent_of_the_mean_size": 1.2, "mean_absolute_difference_in_changes_between_members_as_percent_of_their_mean_size": 13.3}}}]}